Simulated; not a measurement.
{"formula": "SrAl2Ge2O8", "space_group": "P-3", "property": "spin–orbit splittings at the band edges", "method": {"name": "r²SCAN with spin–orbit coupling", "program": "dft", "known_error": "In our tests on 11 semiconductors with no atom heavier than tellurium, r²SCAN's split-off energies were typically 5% under the measured ones (in Carrier and Wei, arXiv:cond-mat/0403409), while its gaps are usually too narrow, and its spin splittings have had only one test against measurement (Sakano et al., arXiv:1205.3005)."}, "notes": ["The bands, and so the gap, were made self-consistent with spin–orbit coupling, with no atom moved.", "The crystal has an inversion, which with time reversal keeps every level twofold, so no band's spins are split.", "Coordinates of k are in the reciprocal axes of the conventional cell.", "The remaining notes are on the crystal's structure and ground state.", "The gap in r²SCAN is typically 20 to 30% too narrow, by our tests."], "structure": {"cell": {"a": 5.314, "c": 7.766}, "sites": [["Sr", "1a", 0, 0, 0], ["Al", "2d", "1/3", "2/3", 0.2815], ["Ge", "2d", "1/3", "2/3", 0.7194], ["O", "2d", "1/3", "2/3", 0.5006], ["O", "6g", -0.0007, 0.392, 0.1964]], "relaxed_in": "r²SCAN", "starting_structure": "a calculated one, made by putting other elements into a structure from the Materials Project or the Crystallography Open Database and relaxing it with the learned potential PET-OMat"}, "values": {"r²SCAN_gap_without_the_coupling_eV": 4.56, "r²SCAN_gap_with_the_coupling_eV": 4.56, "valence_top_at": "near k = (0.33, 0.33, 0.42)", "conduction_bottom_at": "Γ", "valence_spin_splitting_meV": 0, "valence_spin_splitting_coefficient_α_eV_Å": 0, "conduction_spin_splitting_meV": 0, "conduction_spin_splitting_coefficient_α_eV_Å": 0}, "ground_state": {"method": "r²SCAN", "program": "dft", "energy_above_hull_meV_per_atom": 12, "magnetic_order": "none"}, "notes_on_the_results": {"notes": ["Without the coupling, neither edge is a threefold level that lies clear of the other bands, so no split-off energy is given."]}, "run_times": {"this_property": ["r²SCAN+SOC single point with band energies (13 atoms, 48 k-points, with a search for the band edges over many further k-points): 8 s on 16 vCPUs (AMD EPYC)."]}}